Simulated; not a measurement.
{"formula": "Ca2ZrS4", "space_group": "Pbam", "property": "lattice thermal conductivity", "of": {"temperature_K": 600}, "method": {"name": "the phonons' Boltzmann equation with three-phonon, four-phonon and isotope scattering, and wave-like tunnelling between branches, on forces from r²SCAN", "program": "The DFT code, phono3py 4.13 and FourPhonon 1.3, with our own scripts for the force constants", "known_error": "In our tests near 300 K, some in PBEsol, crystals that were too anharmonic for this method or had imaginary modes came out at 0.3 to 4 times the measured value."}, "notes": ["The crystal is taken as perfectly ordered, and any mixing of its elements on one kind of site, as in a solid solution, would usually lower the conductivity, and greatly if their masses differ widely.", "An element's sites are numbered in the order in which the structure lists them.", "Wavevectors q are in the reciprocal axes of the conventional cell.", "The remaining notes are on the crystal's structure and ground state.", "The gap in r²SCAN is typically 20 to 30% too narrow, by our tests."], "caution": "Some of these results are doubtful; see the notes after them.", "values": {"conductivity_W_per_m_K": null}, "structure": {"cell": {"a": 6.999, "b": 11.764, "c": 3.888}, "sites": [["Ca", "4g", 0.0943, 0.3169, 0], ["Zr", "2b", 0, 0, 0.5], ["S", "4g", 0.238, 0.0453, 0], ["S", "4h", 0.1213, 0.7965, 0.5]], "relaxed_in": "r²SCAN", "starting_structure": "a calculated one from the Alexandria database"}, "ground_state": {"method": "r²SCAN", "program": "dft", "energy_above_hull_meV_per_atom": 23, "magnetic_order": "none"}, "notes_on_the_results": {"notes": ["The conductivity isn't settled, since at 600 K the calculated widths of its phonons are on average 9.2% of their frequencies, and we trust this perturbation theory only up to 8%. The fitted force constants give no imaginary phonon.", "The solution itself came to 1.36 W/(m K), as a mean over directions. That and the figures below may be far off, and count as no values. In our tests, crystals that were too anharmonic mostly came out at 0.4 to 0.9 times their measured conductivities, but CuI at 4 times. The force constants were fitted to the forces in 100 randomly displaced supercells, with Born charges found by perturbation theory with r²SCAN.", "By direction, the solution came to 1.12 W/(m K) along a, 0.92 along b and 2.05 along c.", "The heat capacity is 1.77 MJ/(m³ K). In displacements as large as classical thermal motion's, the cubic forces are 27% of the harmonic ones. The strongest bonds set that figure, which says little of a loosely held atom. Over all the modes, most of which carry little heat, the phonons' widths are on average 9.2% of their frequencies. Four-phonon collisions make 24% of the scattering of those that carry the heat.", "Half of the heat is carried by phonons below 65 cm⁻¹, and nine tenths below 199, in a spectrum that reaches 367. Half is carried by free paths of over 3.6 nm, in modes that hold 1.5% of the heat capacity. Half is carried by phonons that are faster than 2.8 km/s, and half by those that live longer than 1.3 ps. These medians follow whichever modes still carry the heat, so more scattering can raise them. Those figures are of the mean over directions. In the worst one, half of the heat is carried by modes that hold 0.30% of the heat capacity, and the carriers' velocities have a median component that way of 2.0 km/s, and their lifetimes a median of 2.3 ps. In the best, those are 1.1%, 2.4 km/s and 1.2 ps.", "By frequency, in steps of 50 cm⁻¹ from zero, the shares of the heat are 41, 25, 16, 8, 5 and 3%, with 2% above 300. By branch, counted from the lowest at each wavevector, the first 6 carry 15, 22, 14, 6, 5 and 3%, and the other 36 together 36%.", "These are the 8 modes with the largest shares of the heat on this mesh of 525 wavevectors, each with its number of equivalent wavevectors, its frequency, speed and lifetime, and their joint share: branch 2 at q = (0, 0, 1/15), ×2, 20 cm⁻¹, 3.5 km/s, 62 ps, 6.8%; branch 3 at q = (0, 1/5, 0), ×2, 28 cm⁻¹, 4.9 km/s, 15 ps, 3.2%; branch 3 at q = (0, 0, 1/15), ×2, 36 cm⁻¹, 6.2 km/s, 7.6 ps, 2.6%; branch 2 at q = (0, 1/5, 0), ×2, 20 cm⁻¹, 3.1 km/s, 25 ps, 2.2%; branch 1 at q = (0, 1/5, 1/15), ×4, 24 cm⁻¹, 2.8 km/s, 17 ps, 2.1%; branch 2 at q = (1/7, 0, 1/15), ×4, 32 cm⁻¹, 3.4 km/s, 9.4 ps, 1.9%; branch 3 at q = (0, 1/5, 1/15), ×4, 48 cm⁻¹, 5.8 km/s, 2.8 ps, 1.5%; branch 1 at q = (1/7, 1/5, 1/15), ×8, 29 cm⁻¹, 2.9 km/s, 5.7 ps, 1.4%. The modes nearest Γ also stand for the longer waves that the mesh misses, so their shares, and those of the lowest frequencies, depend on the mesh. The four-phonon rates are sampled at random, so the lifetime and share of a mode that is scattered mostly that way can be far off.", "It would be 28% higher without four-phonon scattering, the same with one isotope of each element, and 1% lower by relaxation times, which treat every collision as resisting the flow. Tunnelling between modes gives 31% of it, or 0.42 W/(m K), which is left out of the shares of the heat above. Our own correction for the longest sound waves, which phono3py's mesh samples poorly, gives 9% of the conductivity. In grains of 100 nm, whose walls scatter every phonon, it is 1.22 W/(m K), or 90% as much. That includes 0.42 W/(m K) of tunnelling, which was calculated again with the walls' scattering added to the modes' widths. Of the heat in those grains, tunnelling aside, half is carried below 78 cm⁻¹ and nine tenths below 212, and the lowest three branches carry 42%. With tunnelling, the conductivity within such a grain is 1.06 W/(m K) along a, 0.80 along b and 1.78 along c. Tunnelling isn't calculated again for the mean values without four-phonon scattering and with one isotope of each element, but is held at 0.42 W/(m K).", "By the fitted force constants, the lowest optical mode at Γ is 45 cm⁻¹, moving the atoms mostly along c, with 93% of its kinetic energy on Zr; and the lowest mode of the waves that double the cell, at q = (0, 1/2, 0), is 38 cm⁻¹, moving the atoms mostly along c, with 76% of its kinetic energy on Zr and 17% on S (12% on S1). Under 40 cm⁻¹ the fit can be off by tens of cm⁻¹, and can hide a weak instability. A mode can be low because its atoms are heavy, so these shares needn't show which atom is held most loosely.", "At 600 K its phonons are strongly damped. Heat then also shifts their frequencies, which is left out, and can change the value by a third or more.", "A separate calculation of its harmonic spectrum, by frozen waves, found no imaginary mode at its own wavevectors.", "The remaining notes are on the crystal's structure and ground state.", "Another structure of this formula, one from our own calculations in space group Cmmm, lies 21 meV per atom below the crystal."]}, "run_times": {"this_property": ["Drawing of randomly displaced supercells: 1 s on 4 vCPUs (AMD EPYC).", "r²SCAN single point, 104 runs: from 6 s (42 atoms, 2×2×2 k-mesh) to 31 s (70 atoms, 16 k-points) on 16 vCPUs (AMD EPYC), summing to 25 min.", "r²SCAN DFPT permittivity and Born charges with their ground state (14 atoms, 48 k-points, further k-points of its own for the field's response): 43 s on 16 vCPUs (AMD EPYC).", "phono3py and FourPhonon, phonon Boltzmann transport with three-phonon scattering and randomly sampled four-phonon processes, after a fit of force constants to given forces (14 atoms, 525 three-phonon q-points): 3.2 min on 16 vCPUs (AMD EPYC).", "Together these used 7.6 vCPU-hours."]}}